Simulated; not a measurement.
{"formula": "Sr2SiO4", "space_group": "Pnma", "property": "point defect", "of": {"defect": "Si vacancy"}, "method": {"name": "r²SCAN supercell at one k-point, searched from several starting structures in PBEsol, corrected for its size, and set against HSE06's band edges", "program": "VASP 6.6.1, with our DFT code for the band edges and the permittivity, and pydefect 0.10.1 for the correction", "known_error": "This sort of defect wasn't checked systematically, but donors' levels deeper than 0.1 eV were 0.4 eV from measured ones on average, and anion vacancies' 0.6 eV; formation energies were 0.5 eV off for Schottky and Frenkel pairs, nearly all in halides, and a like calculation of neutral oxygen vacancies was 0.8 eV off."}, "notes": ["Charges from +4 to −4 were calculated, in a supercell of 112 atoms whose images lie 12.1 Å apart. There, at one mean-value k-point, away from Γ, VASP relaxed 66 defect structures with PBEsol, and then, with r²SCAN, the best at each charge that the defect held. A relaxation stops, often at its first step in the second functional, once it is predicted to gain under 4 meV more in the first or 8 meV in the second, and that gain is counted. One that runs out of steps may have up to 50 meV left. The size correction (after Kumagai and Oba) uses a static permittivity of 10 to 24 by axis.", "Only the nearest neighbours are listed, so longer bonds may be left out.", "The remaining notes are on the crystal's structure and ground state.", "A real form can lie above another if it is made at high pressure or temperature. DFT can also misrank two forms, as r²SCAN puts rutile above anatase, and hcp Co above bcc.", "The gap in r²SCAN is typically 20 to 30% too narrow, by our tests."], "caution": "Some of these results are doubtful; see the notes after them.", "values": {"stable_charges": null, "transition_levels": null, "formation_energy_with_fermi_level_at_valence_band_top_eV": null, "formation_energy_with_fermi_level_in_mid_gap_eV": null}, "structure": {"cell": {"a": 7.075, "b": 5.603, "c": 9.818}, "sites": [["Sr", "4c", 0.0036, 0.25, 0.1964], ["Sr", "4c", 0.3449, 0.25, 0.925], ["Si", "4c", 0.2788, 0.25, 0.5796], ["O", "4c", 0.0072, 0.25, 0.9262], ["O", "4c", 0.1838, 0.25, 0.4263], ["O", "8d", 0.1986, 0.0121, 0.6553]], "relaxed_in": "r²SCAN", "starting_structure": "a calculated one from the Materials Project"}, "ground_state": {"method": "r²SCAN", "program": "our DFT code", "energy_above_hull_meV_per_atom": 6, "magnetic_order": "none"}, "notes_on_the_results": {"notes": ["The band edges are HSE06's, by our DFT code, 6.2 eV apart. Aligned by the mean electrostatic potential, HSE06's valence-band top lies 0.79 eV below r²SCAN's, and its conduction-band bottom 0.12 eV above r²SCAN's, whose gap is 5.33 eV with the supercell's settings. Unless it is said below, a deep level stays put while those edges move, so its depth changes by that edge's shift.", "The defect's levels aren't settled, since at a charge of −1, −2 and −3 the whole cell rearranged. Started from the same rearrangement, the perfect supercell falls by 0.49 eV in PBEsol, so at the search's rough settings the crystal itself isn't stable.", "The study goes on without counting those runs of the defect, so none of the numbers below is settled. Started from the distortion around one of the defect's states, the perfect supercell falls by 0.48 eV in PBEsol, and each state's energy may hold a gain of that kind. As the Fermi level rises through the gap, the defect's charge goes from +3 to +2, then +1, then 0, then −1, then −3, then −4. (+3/+2) lies 0.62 eV above the valence-band top and 5.61 eV below the conduction-band bottom. (+2/+1) lies 1.65 eV above the valence-band top and 4.59 eV below the conduction-band bottom. (+1/0) lies 2.32 eV above the valence-band top and 3.92 eV below the conduction-band bottom. (0/−1) lies 2.66 eV above the valence-band top and 3.58 eV below the conduction-band bottom. (−1/−3) lies 2.71 eV above the valence-band top and 3.53 eV below the conduction-band bottom. It takes more than one electron at once, but there the charge −2 lies 0.05 eV higher, so near that a negative U isn't shown. (−3/−4) lies 3.05 eV above the valence-band top and 3.19 eV below the conduction-band bottom.", "At a charge of −4, one Sr atom nearby moves 1.2 Å towards the site, and then has 4 O at 2.35 to 2.55 Å. At a charge of −3, with one unpaired electron and 91% of the atoms' spin on two O, one Sr atom nearby moves 1.1 Å towards the site, and then has 5 O at 2.35 to 2.82 Å, while one other Sr atom moves 0.5 Å towards the site. At a charge of −1, with one unpaired electron and 87% of the atoms' spin on one O, its 4 nearest O (at first 1.62 to 1.65 Å away) move by up to 0.3 Å outwards and 0.1 Å inwards, and two O have formed a bond of 1.51 Å. At a charge of 0, one O atom nearby moves 1.1 Å, and then has 1 O at 1.52 Å, while 2 other O atoms move 0.6 to 0.9 Å, and 4 atoms have between them formed 2 O–O bonds of 1.52 Å. At a charge of +1, with one unpaired electron and 89% of the atoms' spin on three O, one O atom nearby moves 1.4 Å, and then has 1 O at 1.39 Å, while one other O atom moves 0.9 Å, and 4 atoms have between them formed 2 O–O bonds of 1.39 to 1.47 Å.", "Formation energy, not settled: 2.34 eV with the Fermi level in mid-gap (−0.90 eV at the valence-band top and −10.13 eV at the conduction-band bottom), under the conditions of growth that favour the defect most, with a chemical potential, counted from the element at 0 K, of −8.93 eV for Si, in equilibrium with O₂ gas at 1000 K and 1 bar and solid SrO from the Materials Project. Under the conditions that favour it least, it costs 8.93 eV more. Where the energy is below zero, the defect would form until it had moved the Fermi level.", "At a charge of −3 the defect can capture an electron from the conduction-band bottom, which frees 3.19 eV. Its luminescence isn't settled, since its levels aren't, so these numbers are only for information. The atoms then move, by 6.4 amu^½ Å in mass-weighted distance, and give 1.20 eV to phonons, so the emission peaks at 1.99 eV. Of that relaxation, 0.41 eV is the correction for the cell's size, mostly for the ions' polarisation beyond it. The motion and its forces are only those within the cell. By the forces that set off that motion, the phonons' mean energy is 49 meV, and so the Huang–Rhys factor is 25. That makes the band 0.57 eV wide at half its height in the cold, and 0.66 eV at 300 K. The two states' parabolas cross 0.83 eV up, which is the classical barrier to capture without light. Any error in HSE06's gap passes into these energies.", "At a charge of +4, +2, 0, −1, −2 and −3 at least one starting structure didn't settle, or rearranged the whole cell, and is left out. At a charge of −2 or above, the vacancy's holes can bond the anions around it in many ways. So further starting structures brought those anions together, or moved one towards the empty site. The most promising new structures, if any, were also relaxed in r²SCAN, and count where it finds them clearly lower. A still lower one isn't ruled out.", "These further numbers aren't settled. States at a charge of −1, −2 and −3 aren't counted, since the whole cell rearranged. If they are counted, then by r²SCAN's own states, at +4, +3, +2, +1, 0, −1, −2, −3 and −4, (+1/−1) lies 2.24 eV above the valence-band top, (−1/−2) lies 2.44 eV above the valence-band top, (−2/−3) lies 3.11 eV below the conduction-band bottom and (−3/−4) lies 2.84 eV below the conduction-band bottom. A rearranged cell's energy may include the 0.49 eV that the perfect supercell gains too. The formation energy in mid-gap is then 2.06 eV, under the conditions of growth that favour the defect most.", "The remaining notes are on the crystal's structure and ground state.", "The crystal lies 6 meV per atom above another structure of this formula, one from the Materials Project in space group P2_1/c."]}, "run_times": {"this_property": ["Our DFT code, r²SCAN single point (28 atoms, 24 k-points): 13 s on 4 vCPUs (AMD EPYC).", "Our DFT code, HSE06 single point with band energies (28 atoms, 18 k-points, bands at 1 k-point): 54 s on 16 vCPUs (AMD EPYC).", "Our DFT code, r²SCAN single point with band energies (28 atoms, 60 k-points, bands at 4 k-points): 21 s on 4 vCPUs (AMD EPYC).", "Our DFT code, r²SCAN DFPT Γ-point phonons, permittivity and Born charges with their ground state (28 atoms, 24 k-points, further k-points of its own for the field's response): 59 s on 16 vCPUs (AMD EPYC).", "pydefect, finite-size charge corrections, 66 runs: 2 to 4 s each on 4 vCPUs, summing to 2.9 min.", "Its runs, timed or not, include those on the perfect crystal, and any on an element, but not those behind its hull of competing phases."]}}